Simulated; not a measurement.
{"formula": "La4Pd3Al", "space_group": "Pmm2", "property": "Bader charges", "method": {"name": "r²SCAN, with Bader's analysis of the density", "program": "our DFT code", "known_error": "In our tests on over 100 crystals, our DFT code's and VASP's mean charges of an element differed by 0.01 e in the median, and by about 0.3 e at most, in perchlorates, where our DFT code's match a calculation with all the electrons."}, "notes": ["Sites are numbered by element in the order of the structure's list, and are given only where an element's atoms differ by 0.05 e or more.", "A Bader charge is not an oxidation state: in a salt it's usually smaller, and in an alloy it also counts how the atoms share the space.", "Our own script averages the atoms' charges, and gives any maximum of the density on a bond between two like atoms of a non-metal or metalloid to those atoms.", "Electrons between the atoms, as in an electride, count as an atom's unless the density has a maximum there."], "values": {"mean_charges_e": {"La": 1.3, "Pd": -1.49, "Al": -0.71}, "charges_of_unlike_sites_e": {"La1": 1.19, "La2": 1.3, "La3": 1.35, "La4": 1.34, "Pd1": -1.4, "Pd2": -1.39, "Pd3": -1.69}, "mean_basin_volumes_Å3": {"La": 24.9, "Pd": 28.9, "Al": 26.3}}, "structure": {"cell": {"a": 4.026, "b": 4.588, "c": 11.524}, "sites": [["La", "1a", 0, 0, 0], ["La", "1b", 0, 0.5, 0.2907], ["La", "1c", 0.5, 0, 0.5141], ["La", "1d", 0.5, 0.5, 0.7727], ["Pd", "1a", 0, 0, 0.7245], ["Pd", "1b", 0, 0.5, 0.5576], ["Pd", "1c", 0.5, 0, 0.215], ["Al", "1d", 0.5, 0.5, 0.0765]], "relaxed_in": "r²SCAN", "starting_structure": "a calculated one from the Alexandria database"}, "ground_state": {"method": "r²SCAN", "program": "our DFT code", "energy_above_hull_meV_per_atom": 46, "magnetic_order": "none"}, "run_times": {"this_property": ["Our DFT code, r²SCAN single point with Bader charges (8 atoms, 432 k-points): 60 s on 4 vCPUs (AMD EPYC)."]}}